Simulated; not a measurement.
{"formula": "CaPdSn", "space_group": "Pnma", "property": "surface energy and work function", "of": {"face": "(1 0 0)", "termination": "Ca, with Sn at 1.11 Å beneath it as cut"}, "method": {"name": "r²SCAN on a slab", "program": "dft", "known_error": "In our r²SCAN tests, work functions were 0.2 eV too low on average and up to 0.7 (37 faces of 16 crystals), and five elements' mean surface energies within 21% of measurement; compounds' are untested."}, "notes": ["The surface stress is rough: in our test on one face of a metal, it went from 0.8 to 1.9 N/m with the mesh and the thickness.", "The cut breaks 16.2 Ca–Sn (3.30 to 3.32 Å), 10.8 Ca–Ca (3.80 to 3.81 Å), 10.8 Ca–Pd (3.33 Å) and 5.4 Pd–Sn (2.78 Å) bonds per nm², for the two new faces together.", "The slab is bare and stoichiometric. A learned potential (PET-OMat) chose its cut and starting positions, from which r²SCAN relaxed it. A reconstruction may have been missed, and no other thickness was tried.", "The values leave out spin–orbit coupling."], "caution": "The crystal's structure or ground state is in some doubt; see the notes after the results.", "values": {"surface_energy_J_per_m2": 1.0, "work_function_eV": 2.73, "tensile_surface_stress_averaged_over_directions_N_per_m": 0.8, "outer_atoms_move_out_from_slab_middle_A": {"Ca": -0.26}}, "structure": {"cell": {"a": 7.36, "b": 4.637, "c": 7.967}, "sites": [["Ca", "4c", 0.0192, 0.25, 0.1884], ["Pd", "4c", 0.2933, 0.25, 0.8961], ["Sn", "4c", 0.1699, 0.25, 0.575]], "relaxed_in": "r²SCAN", "starting_structure": "a calculated one from the Materials Project", "slab": {"atoms": 24, "thickness_A": 14.7, "surface_cell": {"a": 4.64, "b": 7.97, "gamma": 90.0}}}, "ground_state": {"method": "r²SCAN", "program": "dft", "energy_above_hull_meV_per_atom": 0, "magnetic_order": "none"}, "notes_on_the_results": {"notes": ["The remaining notes are on the crystal's structure and ground state.", "Learned potentials relaxed some other structures of this formula and put them higher, and DFT didn't calculate them, so one may still be lower."]}, "run_times": {"this_property": ["The learned potential PET-OMat, first guess at the structure, which DFT may not use (12 atoms): 8 s on 4 vCPUs (Intel Xeon).", "The learned potential PET-OMat, screening and relaxations of candidate slabs, 3 runs (at most 112 atoms): from 46 s (1 face) to 3.0 min (14 faces) on 16 vCPUs, summing to 4.7 min.", "r²SCAN relaxation in a fixed cell (24 atoms, 32 k-points, cell with vacuum, 5 steps): 1.7 min on 4 vCPUs (Intel Xeon 6975P-C).", "r²SCAN relaxation in a fixed cell, 2 runs (24 atoms, 40 k-points, cell with vacuum): 31 s (4 steps) and 39 s (5 steps) on 16 vCPUs (AMD EPYC).", "r²SCAN single point, 2 runs: 88 s (12 atoms, 720 k-points) and 3.0 min (24 atoms, 60 k-points, cell with vacuum) on 4 vCPUs (Intel Xeon).", "r²SCAN single point, 4 runs: from 18 s (12 atoms, 756 k-points) to 91 s (24 atoms, 96 k-points, cell with vacuum) on 16 vCPUs (AMD EPYC), summing to 2.7 min.", "Together these used 2.7 vCPU-hours.", "These runs were for 3 cuts of its faces together."]}}